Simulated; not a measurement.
{"formula": "Sr2CoTeO6", "space_group": "P2_1/c", "property": "altermagnetism and spin splitting", "method": {"name": "r²SCAN+U (U = 2.3 eV on Co)", "program": "dft", "known_error": "Its classing of a given order agreed with a second analysis for all 137 antiferromagnets in our tests, so it is as sure as the calculated order and structure."}, "notes": ["The values leave out spin–orbit coupling.", "The remaining notes are on the crystal's structure and ground state.", "In our tests on oxides, the gap in r²SCAN with a U missed measured ones by 0.5 eV on average, and was about as often too wide as too narrow.", "r²SCAN+U can choose the wrong magnetic order, or give one to a crystal that really has none."], "structure": {"cell": {"a": 5.655, "b": 5.623, "c": 9.742, "beta": 125.37}, "sites": [["Sr", "4e", 0.2533, 0.0152, 0.7503], ["Co", "2a", 0, 0, 0], ["Te", "2d", 0.5, 0, 0.5], ["O", "4e", 0.2046, 0.0064, 0.2609], ["O", "4e", 0.2689, 0.7173, 0.0293], ["O", "4e", 0.3145, 0.2373, 0.0295]], "relaxed_in": "r²SCAN+U (U = 2.3 eV on Co)", "starting_structure": "a calculated one from the Materials Project"}, "values": {"is_altermagnet": false, "largest_spin_moment_within_a_sphere_μB": 2.61, "best_other_order_less_best_altermagnet_meV_per_magnetic_atom": -1.1}, "measured": ["Measured: ordered moment 2.25 μB (for Co, 4 K, neutron powder diffraction).", "Measured: ordered moment 2.15 μB (for Co, 2.9 K, neutron powder diffraction)."], "ground_state": {"method": "r²SCAN+U", "program": "dft", "energy_above_hull_meV_per_atom": 0, "magnetic_order": "antiferromagnetic"}, "notes_on_the_results": {"notes": ["In the calculated order, spins are opposed in 3/5 of the Co–Co pairs at 5.63 Å and in all at 5.65 Å. The real crystal's pattern can be another.", "It isn't an altermagnet, since a translation takes one spin's atoms to the other's, which makes the two spins' bands the same at every k-point. Of the orders that were searched, the best altermagnet lies 1.1 meV per Co higher. That compares the best order of each sort on the structure and k-points of the search's rougher runs, and so leaves out what each gains by relaxing."]}}